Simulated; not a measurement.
{"formula": "Mn3GeC", "space_group": "Cmcm", "property": "orbital make-up of the electronic states", "method": {"name": "r²SCAN, with Löwdin's projections of the states", "program": "our DFT code", "known_error": "In our tests on 61 crystals, our DFT code and VASP agreed within 0.05 eV on a centre and 1 point on a share nine times in ten, but another choice of orbitals often changes a share by 10 to 60% of itself, and typically moves a centre by 0.1 eV, or by 0.3 for an early metal's d and 0.7 for a metal's p."}, "notes": ["Our DFT code projects the states on free atoms' orbitals, made orthogonal by Löwdin's method, and our own script averages over energy, so counts and shares are approximate.", "A shell's centre is the mean energy of the middle 80% of its filled states, over all its element's atoms, and its marks are the means around their 10% and 90% points. Its count includes its share of the bonds, so a formally empty shell has one too.", "Energies are from the Fermi level, and states are counted down to −12 eV, or −17 for Ge 4s, Ge 4p and C 2p. A shell may have gaps between its marks, so its centre is a mean and needn't be a level. Weight in a distant band can pull a mark far out, and the centre too.", "Densities of states are of both spins, and are converged to about 5%, except beside narrow peaks and in dips. Those at the Fermi level are averaged over about 0.1 eV, so beside a steep edge they take in its tail.", "The rest of the states lies in shells that aren't named, such as most elements' outer s, or in no orbital, as between the atoms. Most metals' empty p shells aren't projected on, so their neighbours' counts and shares take in part of that weight.", "The remaining notes are on the crystal's structure and ground state.", "r²SCAN can give a metal moments that are too large, or that the real one lacks, and can choose the wrong order."], "caution": "The crystal's structure or ground state is in some doubt; see the notes after the results.", "structure": {"cell": {"a": 2.95, "b": 10.315, "c": 7.769}, "sites": [["Mn", "4c", 0, 0.0405, 0.25], ["Mn", "8f", 0, 0.3725, 0.0372], ["Ge", "4c", 0, 0.7494, 0.25], ["C", "4a", 0, 0, 0]], "relaxed_in": "r²SCAN", "starting_structure": "a calculated one from the Open Quantum Materials Database"}, "values": {"filled_shells": {"Mn 3d": {"electrons_per_atom": 5.7, "centre_eV": -2.73, "lower_mark_eV": -5.3, "upper_mark_eV": -0.8}, "Ge 4s": {"electrons_per_atom": 1.5, "centre_eV": -9.63, "lower_mark_eV": -11.2, "upper_mark_eV": -4.7}, "Ge 4p": {"electrons_per_atom": 3.2, "centre_eV": -4.05, "lower_mark_eV": -7.2, "upper_mark_eV": -1.4}, "C 2p": {"electrons_per_atom": 3.5, "centre_eV": -4.98, "lower_mark_eV": -6.7, "upper_mark_eV": -2.1}}, "states_at_the_fermi_level_per_eV_per_atom": 0.37, "mean_states_per_eV_per_atom_in_ranges_from_the_fermi_level": {"−1.5 to 0 eV": 0.62, "−0.3 to 0 eV": 0.48, "0 to 0.3 eV": 0.36, "0 to 1.5 eV": 0.56}, "shares_at_the_fermi_level_percent": {"Mn 3d": 77, "Ge 4p": 9, "C 2p": 6, "Ge 4s": 2, "the rest": 6}, "states_at_the_fermi_level_per_eV_per_atom_of_its_element": {"Mn 3d": 0.48, "Ge 4s": 0.034, "Ge 4p": 0.17, "C 2p": 0.1}}, "ground_state": {"method": "r²SCAN", "program": "our DFT code", "energy_above_hull_meV_per_atom": 0, "magnetic_order": "antiferromagnetic"}, "notes_on_the_results": {"notes": ["Within 1.5 eV of the Fermi level the density of states, per eV and atom and averaged over about 0.1 eV, is highest (0.88) at the upper end of that range. Within 1.5 eV of the Fermi level it is lowest (0.36) at +0.20 eV.", "The remaining notes are on the crystal's structure and ground state.", "In its magnetic order, a distortion shifts atoms by up to 0.03 Å, which is averaged out in the structure that is given."]}, "run_times": {"this_property": ["Our DFT code, r²SCAN single point with density of states (20 atoms, 432 k-points, 2,645-point k-mesh for the density of states, spin-polarised): 2.3 min on 16 vCPUs (AMD EPYC)."]}}